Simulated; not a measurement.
{"formula": "CsNaFeO3", "space_group": "Cmcm", "property": "Bader charges", "method": {"name": "r²SCAN+U (U = 2.5 eV on Fe), with Bader's analysis of the density", "program": "our DFT code", "known_error": "In our tests on over 100 crystals, our DFT code's and VASP's mean charges of an element differed by 0.01 e in the median, and by about 0.3 e at most, in perchlorates, where our DFT code's match a calculation with all the electrons."}, "notes": ["Sites are numbered by element in the order of the structure's list, and are given only where an element's atoms differ by 0.05 e or more.", "A Bader charge is not an oxidation state: in a salt it's usually smaller, and in an alloy it also counts how the atoms share the space.", "Our own script averages the atoms' charges, and gives any maximum of the density on a bond between two like atoms of a non-metal or metalloid to those atoms.", "The remaining notes are on the crystal's structure and ground state.", "In our tests on oxides, the gap in r²SCAN with a U missed measured ones by 0.5 eV on average, and was about as often too wide as too narrow.", "r²SCAN+U can choose the wrong magnetic order, or give one to a crystal that really has none."], "caution": "The crystal's structure or ground state is in some doubt; see the notes after the results.", "structure": {"cell": {"a": 5.913, "b": 11.185, "c": 5.54}, "sites": [["Cs", "4c", 0, 0.2339, 0.25], ["Na", "4c", 0, 0.9167, 0.25], ["Fe", "4c", 0, 0.542, 0.25], ["O", "4c", 0, 0.7042, 0.25], ["O", "8e", 0.2919, 0, 0]], "relaxed_in": "r²SCAN+U (U = 2.5 eV on Fe)", "starting_structure": "a calculated one from the Alexandria database"}, "values": {"mean_charges_e": {"Cs": 0.82, "Na": 0.88, "Fe": 1.83, "O": -1.17}, "charges_of_unlike_sites_e": {"O1": -1.22, "O2": -1.15}, "mean_basin_volumes_Å3": {"Cs": 30.3, "Na": 8.4, "Fe": 7.9, "O": 15.0}}, "ground_state": {"method": "r²SCAN+U", "program": "our DFT code", "energy_above_hull_meV_per_atom": 59, "magnetic_order": "antiferromagnetic"}, "notes_on_the_results": {"notes": ["The remaining notes are on the crystal's structure and ground state.", "Against the structure on which the magnetic orders were first compared, the lowest one's relaxation strains the crystal by up to 1.1% and shifts atoms by up to 0.05 Å."]}, "run_times": {"this_property": ["Our DFT code, r²SCAN+U single point with Bader charges (24 atoms, 128 k-points, spin-polarised): 69 s on 16 vCPUs (Intel Xeon)."]}}